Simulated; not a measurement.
{"formula": "MgScO(BO3)", "space_group": "Pmc2_1", "property": "piezoelectric response", "method": {"name": "r²SCAN, from the Berry phases and stresses of strained cells, the Born charges and the vibrations at Γ, at 0 K", "program": "dft", "known_error": "In our tests of r²SCAN on three crystals like wurtzite, d₃₃ was 2 to 20% from the measured one, and a soft crystal's coefficients, or those whose electrons' and atoms' parts largely cancel, can be much further off."}, "notes": ["The coefficients are the independent ones of one domain, in Voigt's notation, with x along a and y in the plane of a and b. e is for a held strain, and d for a free crystal. Both change sign in the inverted crystal.", "The remaining notes are on the crystal's structure and ground state.", "The gap in r²SCAN is typically 20 to 30% too narrow, by our tests."], "caution": "The crystal's structure or ground state is in some doubt; see the notes after the results.", "values": {"largest_longitudinal_e_C_per_m2": 0.36, "largest_longitudinal_d_pC_per_N": 2.0, "largest_shear_d_pC_per_N": 3.4, "size_of_hydrostatic_d_pC_per_N": 0.4, "largest_longitudinal_g_mV_m_per_N": 21.1, "largest_thickness_coupling_k2_percent": 0.4, "largest_shear_thickness_coupling_k2_percent": 0.9, "largest_clamped_film_e31f_C_per_m2": 0.42, "largest_harvesting_figure_GPa": 1.8, "e_C_per_m2": {"e15": -0.18, "e24": 0.36, "e31": -0.19, "e32": 0.31, "e33": -0.2}, "d_pC_per_N": {"d15": -3.4, "d24": 3.4, "d31": -1.1, "d32": 1.8, "d33": -1.0}, "elastic_constants_GPa": {"C11": 226, "C12": 86.7, "C13": 79.5, "C22": 294, "C23": 107, "C33": 288, "C44": 107, "C55": 51.4, "C66": 51.6}}, "structure": {"cell": {"a": 3.217, "b": 9.445, "c": 9.432}, "sites": [["Mg", "2a", 0, 0.0596, 0], ["Mg", "2a", 0, 0.3163, 0.4782], ["Sc", "2b", 0.5, 0.1667, 0.7064], ["Sc", "2b", 0.5, 0.4451, 0.1983], ["B", "2a", 0, 0.3707, 0.9267], ["B", "2b", 0.5, 0.1249, 0.2724], ["O", "2a", 0, 0.1333, 0.5866], ["O", "2a", 0, 0.2412, 0.8639], ["O", "2a", 0, 0.381, 0.0728], ["O", "2a", 0, 0.497, 0.8495], ["O", "2b", 0.5, 0.0035, 0.3566], ["O", "2b", 0.5, 0.1082, 0.129], ["O", "2b", 0.5, 0.2583, 0.3348], ["O", "2b", 0.5, 0.3678, 0.611]], "relaxed_in": "r²SCAN", "starting_structure": "a calculated one from the Materials Project"}, "ground_state": {"method": "r²SCAN", "program": "dft", "energy_above_hull_meV_per_atom": 18, "magnetic_order": "none"}, "notes_on_the_results": {"notes": ["The longitudinal e is largest in size along (x, y, z) = (0.00, 0.85, 0.53), at +0.36 C/m². Of that, +0.03 comes from the electrons with the atoms held, and +0.33 from the atoms' shifts.", "A plate's most nearly longitudinal thickness vibration has a coupling k² of up to 0.4%, with the plate's normal along (x, y, z) = (0.00, 0.84, 0.54). Along it, the static permittivity with the cell held is 13.0, and the stiffness against stretching is 304 GPa. A shear thickness vibration's k² is up to 0.9%, with the normal along b. Its motion is along (x, y, z) = (0.00, 0.00, 1.00), with an e of 0.36 C/m² in size and a stiffness at zero field of 107 GPa. The static permittivity along that normal is 14.6.", "In a film that its substrate holds in the plane, the transverse coefficient e₃₁,f, which is the charge on its faces for a stretch in the plane, is up to 0.42 C/m² in size, with the film's normal along (x, y, z) = (0.00, 0.85, 0.52). With that normal, e₃₁,f is −0.42 C/m² for a stretch along (x, y, z) = (0.00, −0.52, 0.85), against −0.20 for one across that. Of the −0.42, −0.07 comes from the electrons with the atoms held, and −0.35 from the atoms' shifts, to which the vibration at 129 cm⁻¹ (46% O, 38% Sc and 13% Mg, by kinetic energy) gives −0.20. The harvesting figure e₃₁,f²/ε is up to 1.8 GPa, with the normal along c, where e₃₁,f is 0.38 C/m² in size and the film's relative permittivity is 9.0.", "In size, the largest longitudinal d is 2.0 pC/N, along (x, y, z) = (0.75, 0.00, 0.66). The largest voltage coefficient g of a plate with electrodes on its faces, which is d over the free crystal's permittivity, both along its normal, is 21.1 mV m/N, along (x, y, z) = (0.71, 0.00, 0.71). The largest shear coefficient of any cut is 3.4 pC/N in size, with the field along a, and the shear in a plane that contains the field. The hydrostatic coefficient, which is the polarisation that an equal pressure on all sides gives, is 0.4 pC/N in size. For a field along the polar axis, in whichever sense gives the larger result, the least of the three principal strain coefficients is −1.1 pC/N.", "The remaining notes are on the crystal's structure and ground state.", "The crystal lies 18 meV per atom above another structure of this formula, one from OQMD in space group Pnma."]}, "run_times": {"this_property": ["r²SCAN DFPT Γ-point phonons, permittivity and Born charges with their ground state (28 atoms, 32 k-points, further k-points of its own for the field's response): 2.5 min on 16 vCPUs (Intel Xeon).", "r²SCAN single point with Berry-phase polarisation (28 atoms, 72 k-points): 50 s on 4 vCPUs (Intel Xeon).", "r²SCAN single point with Berry-phase polarisation, 6 runs (28 atoms, 72 k-points): 8 to 23 s each on 16 vCPUs, summing to 94 s.", "Together these used 68 vCPU-minutes."]}}